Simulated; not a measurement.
{"formula": "MgNiRuGa", "space_group": "Pmmm", "property": "optical response and colour of a metal", "method": {"name": "r²SCAN", "program": "dft", "known_error": "In our tests on 21 metals, its reflectance near 633 nm missed the measured one by 4 percentage points in the median, but by 19 to 28 in copper, TiN and AuAl₂, and in an earlier test by 38 in VN."}, "notes": ["The spectrum is that of independent particles, without local fields or spin–orbit coupling. The free electrons' damping isn't calculated, but taken as 0.1 eV. The transitions between bands are smeared by 0.1 eV, and their lifetimes, which would smooth peaks and dips, are left out.", "A reflectance is a flat surface's at normal incidence, and the colour is that of its mirror reflection in daylight. They and ε are means over polarisations. The film is free-standing and has that mean ε, and the sunlight is AM1.5G. The sphere is far smaller than the wavelength, and a value for a range is a mean over photon energy.", "The lowest plasmon is taken as the first energy at which ε₁ rises through zero with an ε₂ under 2, or under 5 if that zero is sharp. The strongest peak of energy loss can lie far higher. Over 8 eV ε₁ often grazes zero, so the plasmon can be many eV wide, and another zero could have counted. Its energy hasn't been tested against measurement."], "values": {"unscreened_plasma_energy_of_free_electrons_eV": 4.93, "least_unscreened_plasma_energy_over_polarisations_eV": 3.97, "polarisation_of_plasmon_and_onset": "along b", "lowest_plasmon_eV": 17.54, "interband_onset_eV": null, "reflectance_percent": {"450 nm": 53, "550 nm": 55, "633 nm": 55, "650 nm": 56}, "permittivity_at_633_nm": {"ε1": -1.3, "ε2": 19}, "interband_ε2": {"0.5 eV": 35, "0.75 eV": 28, "1 eV": 23, "1.25 eV": 20, "1.5 eV": 21, "2 eV": 18, "3 eV": 9.1, "5 eV": 10}, "plasmonic_quality_−ε1/ε2_at_633_nm": 0.07, "colour_CIELAB": {"L*": 79, "a*": -2, "b*": 1, "C*": 2}, "sunlight_absorbed_by_an_opaque_piece_percent": 42, "daylight_through_a_10_nm_film_percent": 24, "width_of_hyperbolic_range_eV": 0.0, "absorption_of_a_small_sphere_in_water_um2_per_um3": {"400 to 700 nm": 20, "700 to 1350 nm": 6.0}, "mean_interband_ε2_from_800_to_2500_nm": 24}, "structure": {"cell": {"a": 3.163, "b": 4.053, "c": 4.158}, "sites": [["Mg", "1a", 0, 0, 0], ["Ni", "1f", 0.5, 0.5, 0], ["Ru", "1d", 0.5, 0, 0.5], ["Ga", "1g", 0, 0.5, 0.5]], "relaxed_in": "r²SCAN", "starting_structure": "a calculated one from the Alexandria database"}, "ground_state": {"method": "r²SCAN", "program": "dft", "energy_above_hull_meV_per_atom": 30, "magnetic_order": "none"}, "notes_on_the_results": {"notes": ["The free electrons' plasma energy is 4.93 eV (4.0 along a, 5.6 along b and 5.1 along c). The plasmon is given for light polarised along b, where the crystal conducts best. That polarisation's ε₁ first rises through zero at 1.48 eV, but with an ε₂ of 18 that is too damped to count as a plasmon. The lowest zero that is sharp, or has little loss, is the plasmon at 17.54 eV.", "Up to 8 eV, the mean ε₂ of the transitions between bands has local peaks of 35 at 0.5 eV, 24 at 1.7 eV and 10 at 5.0 eV. For light polarised along b, the ε₂ of the transitions between bands is already over 1 at 0.3 eV, the lowest energy that is looked at, so no onset is given. A clear window, in which it stays under 1 just above the plasmon, is looked for only where the plasmon lies under 5 eV.", "At 633 nm, by axis, ε is 1.5 + 26i along a, −1.5 + 16i along b and −3.9 + 14i along c. Depending on the polarisation, it reflects 57% along a, 52% along b and 54% along c, a contrast of 5 points.", "Between 0.5 and 5 eV, a small sphere of it in water absorbs with its most prominent peak at 3.56 eV, where its cross-section for each volume is 48 μm² per μm³ and ε is −1.5 + 6.2i for the polarisation that absorbs most. The sphere's plasmon needs ε₁ near −3.5 and a small ε₂.", "From 0.93 eV to 2.03 eV, ε₁ is negative for one polarisation and positive for another, and that is the widest of several such stretches. But to count as hyperbolic it has to be larger in size than ε₂ in both, and no such range is 0.05 eV wide. Within that stretch it comes nearest at 1.26 eV, where ε is 7.4 + 23i along a, −5.4 + 19i along b and −7.3 + 22i along c."]}, "run_times": {"this_property": ["r²SCAN single point with independent-particle optics (4 atoms, 1,120 k-points, 560-point k-mesh for the optics, 58 bands, k·p interpolation between the k-points): 55 s on 4 vCPUs (AMD EPYC)."]}}